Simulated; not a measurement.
{"material": "amorphous Zr₀.₉Si₀.₁O₂ on Ga₂AsP", "family": "amorphous insulators on silicon, germanium and other cubic channels", "design": {"channel": "Ga2AsP", "host": "Zr", "guest": "Si", "share": 0.1, "nitrogen": 0}, "what": "one periodic stack of amorphous Zr₀.₉Si₀.₁O₂ and Ga₂AsP(001), with two interfaces", "formula": "Ga48Zr36As20O92P20Si4", "method": "A stack is periodic, with two abrupt interfaces on Ga₂AsP(001), and has no native oxide, interlayer, hydrogen or fixed charge. Both of the channel's faces end in Ga. The insulator has just enough extra anions to take the electrons of the faces' cut bonds. The channel is an unstrained, ordered cell of eight atoms, and not a random alloy. The insulator was melted and quenched between the faces by the learned potential PET-MAD, with every mass set to 25 u, under restraints that keep the channel whole, its back bonds free of anions, the anions apart and the film unpolarised. Then r²SCAN relaxed it for up to about eight steps at one k-point, with the channel's inner planes held, and lined up the two sides by the potentials at their atoms. The insulator's edges are medians over 6 cells of the glass alone, which PET-MAD quenched and r²SCAN relaxed. They are from PBE0 with 1/ε∞ of exact exchange, in one snapshot of PET-MAD's zero-point and 300 K vibrations. The channel's edges are HSE06's at r²SCAN's lattice, with the valence edge raised as spin–orbit coupling raises r²SCAN's. The code is our DFT code, but for the channel's lattice and spin–orbit shift and the glass's ε∞, which are VASP's.", "check_against_measurements": {"summary": "This method failed its check, against internal photoemission from one group on 12 channels and photoemission from seven groups on silicon. Between channels, a change in the insulator's conduction edge over the channel's valence edge was 0.68 eV off (root mean square), where 0.5 was allowed and predicting no change gives 0.70. A change of insulator was 0.69 eV off for electrons, against 0.64, and 0.87 for holes, against 0.92. Without silica, both were about twice as far off as predicting no change. Against internal photoemission, the conduction edges of insulators other than silica lay 0.5 eV too low on silicon, on average, and 0.5 eV too high on germanium. Barriers for holes were 0.7 eV too high on average, and Al₂O₃'s and HfO₂'s on silicon 0.9 to 2.3 eV too high. Nine of the alloy channels weren't compared, SiGe among them. The channel's gap, which the barrier for electrons subtracts, is unchecked, as are the density, the permittivity and the bonds.", "properties": {}}, "caveats": ["The potential feels no long-range field, and it sets where the ions near the interface end up, and so the interface's dipole. Melting eight pairs again in r²SCAN moved their mean barriers by up to 0.7 eV, and the standard errors leave that out.", "A stack has a gap if r²SCAN gives it over 0.3 eV at its one k-point. The others are averaged in, and the mean is unsound if they are the majority.", "By our own rule, a cell is partly crystallised if its cations' strongest Bragg peak is over half a perfect crystal's. Glassy ones have 0.15 to 0.4 of it, and some lie between.", "The hybrid's gaps of these glasses can miss those of real films by about 2 eV either way. Silica's is 9.9 eV against a measured 8.9 (Afanas'ev and Stesmans, 2000)."], "this_stack": {"electron_barrier_ev": 1.079, "hole_barrier_ev": 2.805, "r2scan_gap_at_one_k_point_ev": 1.928}, "mean_of_all_stacks": {"electron_barrier_ev": 1.263, "hole_barrier_ev": 2.621, "percent_with_a_gap": 100.0}, "partly_crystallised": false, "strongest_bragg_peak_of_the_cations": 0.266, "mean_atom_of_the_channel_faces": {"bonds_to_insulator_anions": 2.062, "bonds_to_insulator_cations": 0.062, "bonds_along_the_face": 0.0, "share_with_under_four_bonds": 0.0}, "largest_force_left_ev_angstrom": 0.067, "quench_ps": 13.8, "structure_from_learned_potential": {"lattice_angstrom": [[11.115, 0.0, 0.0], [0.0, 11.115, 0.0], [0.0, 0.0, 29.957]], "sites_fractional": [["Ga", 0.0187, 0.9728, 0.4696], ["Ga", 0.2191, 0.2167, 0.4659], ["Ga", 0.0078, 0.5089, 0.4663], ["Ga", 0.2348, 0.7407, 0.4597], ["Ga", 0.5145, 0.0121, 0.4788], ["Ga", 0.732, 0.2291, 0.4692], ["Ga", 0.5228, 0.4937, 0.4616], ["Ga", 0.7266, 0.7328, 0.464], ["P", 0.1169, 0.3658, 0.4225], ["As", 0.3782, 0.1187, 0.4234], ["P", 0.131, 0.8755, 0.4138], ["As", 0.3806, 0.6198, 0.4202], ["P", 0.6319, 0.3616, 0.4168], ["As", 0.8765, 0.1086, 0.4255], ["P", 0.6145, 0.8769, 0.4235], ["As", 0.8719, 0.6242, 0.4183], ["Ga", 0.9964, 0.2422, 0.3743], ["Ga", 0.2515, 0.0033, 0.3709], ["Ga", 0.0026, 0.7486, 0.371], ["Ga", 0.2441, 0.4964, 0.374], ["Ga", 0.5009, 0.2461, 0.3721], ["Ga", 0.7432, 0.9971, 0.3746], ["Ga", 0.5021, 0.7509, 0.3728], ["Ga", 0.7461, 0.4975, 0.3714], ["P", 0.125, 0.125, 0.3247], ["As", 0.375, 0.375, 0.3247], ["P", 0.125, 0.625, 0.3247], ["As", 0.375, 0.875, 0.3247], ["P", 0.625, 0.125, 0.3247], ["As", 0.875, 0.375, 0.3247], ["P", 0.625, 0.625, 0.3247], ["As", 0.875, 0.875, 0.3247], ["Ga", 0.0044, 0.0, 0.2783], ["Ga", 0.2456, 0.25, 0.2783], ["Ga", 0.0044, 0.5, 0.2783], ["Ga", 0.2456, 0.75, 0.2783], ["Ga", 0.5044, 0.0, 0.2783], ["Ga", 0.7456, 0.25, 0.2783], ["Ga", 0.5044, 0.5, 0.2783], ["Ga", 0.7456, 0.75, 0.2783], ["P", 0.125, 0.375, 0.2319], ["As", 0.375, 0.125, 0.2319], ["P", 0.125, 0.875, 0.2319], ["As", 0.375, 0.625, 0.2319], ["P", 0.625, 0.375, 0.2319], ["As", 0.875, 0.125, 0.2319], ["P", 0.625, 0.875, 0.2319], ["As", 0.875, 0.625, 0.2319], ["Ga", 0.0044, 0.25, 0.1855], ["Ga", 0.2456, 0.0, 0.1855], ["Ga", 0.0044, 0.75, 0.1855], ["Ga", 0.2456, 0.5, 0.1855], ["Ga", 0.5044, 0.25, 0.1855], ["Ga", 0.7456, 0.0, 0.1855], ["Ga", 0.5044, 0.75, 0.1855], ["Ga", 0.7456, 0.5, 0.1855], ["P", 0.125, 0.125, 0.1391], ["As", 0.375, 0.375, 0.1391], ["P", 0.125, 0.625, 0.1391], ["As", 0.375, 0.875, 0.1391], ["P", 0.625, 0.125, 0.1391], ["As", 0.875, 0.375, 0.1391], ["P", 0.625, 0.625, 0.1391], ["As", 0.875, 0.875, 0.1391], ["Ga", 0.0077, 0.9975, 0.0927], ["Ga", 0.2505, 0.2556, 0.0885], ["Ga", 0.0069, 0.5038, 0.0918], ["Ga", 0.2499, 0.7518, 0.0879], ["Ga", 0.501, 0.9984, 0.0879], ["Ga", 0.7473, 0.2478, 0.0958], ["Ga", 0.4961, 0.5069, 0.0932], ["Ga", 0.7477, 0.7522, 0.0908], ["P", 0.1347, 0.3953, 0.043], ["As", 0.376, 0.1314, 0.0354], ["P", 0.1198, 0.8886, 0.0381], ["As", 0.371, 0.617, 0.0419], ["P", 0.6219, 0.3699, 0.0534], ["As", 0.8796, 0.1286, 0.0509], ["P", 0.63, 0.8712, 0.0408], ["As", 0.8833, 0.6301, 0.0421], ["Ga", 0.9957, 0.2717, 0.0081], ["Ga", 0.1993, 0.0549, 0.9903], ["Ga", 0.0209, 0.7402, 0.988], ["Ga", 0.2252, 0.5117, 0.9759], ["Ga", 0.548, 0.2365, 0.9974], ["Ga", 0.7602, 0.0061, 0.0016], ["Ga", 0.5315, 0.7115, 0.9982], ["Ga", 0.7366, 0.4926, 0.0088], ["O", 0.0482, 0.0335, 0.6099], ["Zr", 0.2312, 0.1695, 0.6714], ["O", 0.8897, 0.3126, 0.6418], ["O", 0.6168, 0.9201, 0.822], ["O", 0.5163, 0.0268, 0.896], ["O", 0.1157, 0.3877, 0.7511], ["O", 0.731, 0.1175, 0.6407], ["Zr", 0.5252, 0.4878, 0.9155], ["O", 0.1201, 0.6288, 0.4768], ["O", 0.7135, 0.8428, 0.9042], ["O", 0.2282, 0.9757, 0.8246], ["O", 0.9299, 0.8897, 0.8721], ["O", 0.4667, 0.77, 0.9444], ["O", 0.0613, 0.7762, 0.7017], ["O", 0.3302, 0.5534, 0.7728], ["O", 0.1756, 0.5512, 0.6944], ["Zr", 0.7541, 0.2606, 0.9261], ["Zr", 0.6464, 0.6639, 0.5522], ["O", 0.9642, 0.682, 0.9323], ["Si", 0.8263, 0.9344, 0.908], ["O", 0.7765, 0.3056, 0.5221], ["Zr", 0.8528, 0.6521, 0.6304], ["Zr", 0.692, 0.1702, 0.572], ["O", 0.926, 0.5543, 0.8601], ["O", 0.581, 0.6458, 0.7393], ["O", 0.4749, 0.4299, 0.855], ["O", 0.7412, 0.7846, 0.5226], ["Si", 0.3855, 0.3332, 0.543], ["O", 0.3724, 0.854, 0.8745], ["Zr", 0.5839, 0.0332, 0.6703], ["O", 0.4011, 0.0569, 0.6559], ["O", 0.949, 0.6343, 0.7579], ["O", 0.4599, 0.999, 0.7387], ["O", 0.1663, 0.7722, 0.8833], ["Zr", 0.4978, 0.5391, 0.8051], ["Zr", 0.7254, 0.3222, 0.6745], ["O", 0.8237, 0.1808, 0.7137], ["O", 0.5159, 0.8281, 0.6881], ["Zr", 0.5882, 0.8296, 0.7604], ["O", 0.2681, 0.2571, 0.5233], ["O", 0.1921, 0.6376, 0.5846], ["O", 0.8551, 0.3738, 0.9792], ["Zr", 0.5551, 0.8087, 0.8767], ["O", 0.3639, 0.51, 0.9422], ["O", 0.7565, 0.7661, 0.772], ["O", 0.6948, 0.5009, 0.7972], ["Zr", 0.1292, 0.6535, 0.7469], ["O", 0.9279, 0.9519, 0.6803], ["O", 0.1362, 0.3388, 0.8395], ["Zr", 0.7724, 0.5785, 0.7397], ["O", 0.27, 0.7943, 0.7477], ["O", 0.7787, 0.0716, 0.8937], ["O", 0.0549, 0.2067, 0.68], ["O", 0.8148, 0.7122, 0.6918], ["Zr", 0.9046, 0.8352, 0.739], ["O", 0.5801, 0.204, 0.6974], ["Si", 0.065, 0.307, 0.794], ["O", 0.7821, 0.5489, 0.5793], ["O", 0.4159, 0.4903, 0.68], ["Zr", 0.0098, 0.7222, 0.8558], ["O", 0.7442, 0.4565, 0.9072], ["Zr", 0.5419, 0.6363, 0.6705], ["Zr", 0.2753, 0.5179, 0.6311], ["Zr", 0.8026, 0.4101, 0.8401], ["O", 0.0572, 0.1079, 0.8756], ["O", 0.4777, 0.2278, 0.5633], ["O", 0.9774, 0.7655, 0.6032], ["Zr", 0.1155, 0.2637, 0.9001], ["O", 0.4518, 0.4055, 0.5047], ["O", 0.5639, 0.6316, 0.8704], ["Zr", 0.3388, 0.9039, 0.699], ["O", 0.6238, 0.5818, 0.9751], ["O", 0.6368, 0.1146, 0.5019], ["O", 0.1046, 0.1064, 0.4957], ["O", 0.5764, 0.3234, 0.9448], ["Zr", 0.0902, 0.1658, 0.5615], ["O", 0.9916, 0.8504, 0.509], ["Zr", 0.3143, 0.4186, 0.7294], ["O", 0.3444, 0.4186, 0.5834], ["Zr", 0.056, 0.7022, 0.5372], ["O", 0.1816, 0.6801, 0.9733], ["O", 0.0282, 0.8388, 0.7944], ["O", 0.8664, 0.94, 0.9604], ["O", 0.1005, 0.4394, 0.9388], ["O", 0.2605, 0.9707, 0.9411], ["O", 0.6691, 0.1439, 0.7807], ["Zr", 0.4843, 0.1925, 0.7594], ["O", 0.4131, 0.9745, 0.5274], ["Si", 0.7733, 0.084, 0.749], ["O", 0.1542, 0.6579, 0.8151], ["O", 0.9636, 0.5312, 0.526], ["Zr", 0.3455, 0.0587, 0.8751], ["O", 0.478, 0.3744, 0.7641], ["O", 0.0783, 0.1646, 0.7828], ["O", 0.5734, 0.0275, 0.5992], ["Zr", 0.0414, 0.0213, 0.8197], ["O", 0.0469, 0.3301, 0.5686], ["O", 0.8774, 0.0104, 0.7758], ["Zr", 0.8737, 0.3895, 0.5721], ["O", 0.2859, 0.2021, 0.9034], ["O", 0.7022, 0.9703, 0.7227], ["O", 0.3249, 0.2247, 0.727], ["Zr", 0.3283, 0.7611, 0.5745], ["Zr", 0.286, 0.7959, 0.9341], ["O", 0.1851, 0.9982, 0.6927], ["O", 0.2667, 0.8704, 0.6265], ["Zr", 0.4032, 0.072, 0.5826], ["Zr", 0.0223, 0.3953, 0.685], ["O", 0.4618, 0.7498, 0.8059], ["O", 0.6817, 0.1416, 0.9769], ["O", 0.6555, 0.6977, 0.6211], ["O", 0.4536, 0.1399, 0.8241], ["O", 0.2253, 0.7903, 0.5198], ["Zr", 0.9138, 0.1171, 0.6486], ["O", 0.6906, 0.3263, 0.6052], ["O", 0.0951, 0.178, 0.9699], ["O", 0.9223, 0.3355, 0.8015], ["O", 0.8603, 0.4246, 0.7165], ["O", 0.4766, 0.7116, 0.5462], ["Zr", 0.0778, 0.8806, 0.6463], ["Zr", 0.9272, 0.4994, 0.9267], ["O", 0.6753, 0.5017, 0.6801], ["O", 0.3929, 0.6621, 0.6299], ["O", 0.9213, 0.3175, 0.898], ["O", 0.973, 0.5214, 0.6375], ["O", 0.6945, 0.2658, 0.861], ["O", 0.6371, 0.5939, 0.4863], ["Zr", 0.6272, 0.0902, 0.8488], ["Zr", 0.2772, 0.7978, 0.8184], ["O", 0.2427, 0.1537, 0.6017], ["O", 0.2177, 0.3567, 0.6635], ["O", 0.8791, 0.1553, 0.5767]]}, "structure_after_r2scan": {"lattice_angstrom": [[11.115, 0.0, 0.0], [0.0, 11.115, 0.0], [0.0, 0.0, 29.957]], "sites_fractional": [["Ga", 0.0155, 0.975, 0.4683], ["Ga", 0.2171, 0.2193, 0.4646], ["Ga", 0.0018, 0.5066, 0.4649], ["Ga", 0.2284, 0.7363, 0.4566], ["Ga", 0.5082, 0.008, 0.4794], ["Ga", 0.7212, 0.2285, 0.4685], ["Ga", 0.5173, 0.4896, 0.4627], ["Ga", 0.7226, 0.7288, 0.4638], ["P", 0.1141, 0.3653, 0.4212], ["As", 0.3756, 0.1179, 0.4237], ["P", 0.1269, 0.8756, 0.4125], ["As", 0.3787, 0.6169, 0.42], ["P", 0.626, 0.3611, 0.4161], ["As", 0.8716, 0.1105, 0.426], ["P", 0.6119, 0.875, 0.4238], ["As", 0.8678, 0.6233, 0.4174], ["Ga", 0.9945, 0.2403, 0.3738], ["Ga", 0.2501, 0.0026, 0.3707], ["Ga", 0.0002, 0.7467, 0.3706], ["Ga", 0.2423, 0.4952, 0.3734], ["Ga", 0.4984, 0.2439, 0.3717], ["Ga", 0.741, 0.9959, 0.3748], ["Ga", 0.5011, 0.7489, 0.3728], ["Ga", 0.7427, 0.4957, 0.371], ["P", 0.125, 0.125, 0.3247], ["As", 0.375, 0.375, 0.3247], ["P", 0.125, 0.625, 0.3247], ["As", 0.375, 0.875, 0.3247], ["P", 0.625, 0.125, 0.3247], ["As", 0.875, 0.375, 0.3247], ["P", 0.625, 0.625, 0.3247], ["As", 0.875, 0.875, 0.3247], ["Ga", 0.0044, 0.0, 0.2783], ["Ga", 0.2456, 0.25, 0.2783], ["Ga", 0.0044, 0.5, 0.2783], ["Ga", 0.2456, 0.75, 0.2783], ["Ga", 0.5044, 0.0, 0.2783], ["Ga", 0.7456, 0.25, 0.2783], ["Ga", 0.5044, 0.5, 0.2783], ["Ga", 0.7456, 0.75, 0.2783], ["P", 0.125, 0.375, 0.2319], ["As", 0.375, 0.125, 0.2319], ["P", 0.125, 0.875, 0.2319], ["As", 0.375, 0.625, 0.2319], ["P", 0.625, 0.375, 0.2319], ["As", 0.875, 0.125, 0.2319], ["P", 0.625, 0.875, 0.2319], ["As", 0.875, 0.625, 0.2319], ["Ga", 0.0044, 0.25, 0.1855], ["Ga", 0.2456, 0.0, 0.1855], ["Ga", 0.0044, 0.75, 0.1855], ["Ga", 0.2456, 0.5, 0.1855], ["Ga", 0.5044, 0.25, 0.1855], ["Ga", 0.7456, 0.0, 0.1855], ["Ga", 0.5044, 0.75, 0.1855], ["Ga", 0.7456, 0.5, 0.1855], ["P", 0.125, 0.125, 0.1391], ["As", 0.375, 0.375, 0.1391], ["P", 0.125, 0.625, 0.1391], ["As", 0.375, 0.875, 0.1391], ["P", 0.625, 0.125, 0.1391], ["As", 0.875, 0.375, 0.1391], ["P", 0.625, 0.625, 0.1391], ["As", 0.875, 0.875, 0.1391], ["Ga", 0.0068, 0.9988, 0.0926], ["Ga", 0.2494, 0.255, 0.0889], ["Ga", 0.0065, 0.5041, 0.0917], ["Ga", 0.2481, 0.7526, 0.0879], ["Ga", 0.5005, 0.9991, 0.088], ["Ga", 0.7462, 0.2484, 0.0958], ["Ga", 0.4962, 0.5065, 0.0933], ["Ga", 0.7471, 0.7527, 0.0908], ["P", 0.1342, 0.3941, 0.0433], ["As", 0.3748, 0.132, 0.0352], ["P", 0.1187, 0.8896, 0.0379], ["As", 0.3708, 0.6176, 0.0418], ["P", 0.621, 0.3703, 0.053], ["As", 0.8784, 0.1298, 0.0505], ["P", 0.6297, 0.8728, 0.0407], ["As", 0.8829, 0.6306, 0.0415], ["Ga", 0.9937, 0.2731, 0.0079], ["Ga", 0.197, 0.057, 0.99], ["Ga", 0.0201, 0.7416, 0.9879], ["Ga", 0.2274, 0.5143, 0.9771], ["Ga", 0.5476, 0.2373, 0.9972], ["Ga", 0.7599, 0.008, 0.0011], ["Ga", 0.531, 0.7145, 0.9982], ["Ga", 0.7353, 0.4939, 0.0087], ["O", 0.036, 0.0477, 0.6046], ["Zr", 0.2242, 0.1847, 0.6709], ["O", 0.876, 0.3268, 0.6405], ["O", 0.6154, 0.9271, 0.8225], ["O", 0.5115, 0.0323, 0.8955], ["O", 0.1095, 0.3924, 0.7506], ["O", 0.7185, 0.1227, 0.6386], ["Zr", 0.5256, 0.4919, 0.916], ["O", 0.1135, 0.626, 0.4749], ["O", 0.7122, 0.846, 0.9039], ["O", 0.2229, 0.9721, 0.8245], ["O", 0.928, 0.8942, 0.871], ["O", 0.4657, 0.7752, 0.9447], ["O", 0.0523, 0.7906, 0.6974], ["O", 0.331, 0.5606, 0.7772], ["O", 0.1845, 0.569, 0.6978], ["Zr", 0.7529, 0.264, 0.9261], ["Zr", 0.6425, 0.6553, 0.5517], ["O", 0.9645, 0.6847, 0.9314], ["Si", 0.824, 0.9392, 0.907], ["O", 0.7533, 0.3148, 0.5203], ["Zr", 0.8523, 0.6595, 0.6301], ["Zr", 0.6667, 0.1778, 0.5714], ["O", 0.9234, 0.5578, 0.8601], ["O", 0.5745, 0.6581, 0.7384], ["O", 0.4771, 0.433, 0.8554], ["O", 0.738, 0.7764, 0.5231], ["Si", 0.3782, 0.3331, 0.5453], ["O", 0.3697, 0.8582, 0.875], ["Zr", 0.5771, 0.0396, 0.6693], ["O", 0.3943, 0.0671, 0.6592], ["O", 0.9391, 0.6397, 0.7526], ["O", 0.4521, 0.0081, 0.7439], ["O", 0.1674, 0.7697, 0.8833], ["Zr", 0.4989, 0.545, 0.8063], ["Zr", 0.7105, 0.3326, 0.6734], ["O", 0.8147, 0.1894, 0.7107], ["O", 0.5066, 0.8428, 0.6889], ["Zr", 0.5859, 0.8382, 0.7615], ["O", 0.2574, 0.2646, 0.5231], ["O", 0.1846, 0.6467, 0.5837], ["O", 0.8543, 0.3748, 0.9787], ["Zr", 0.5527, 0.8138, 0.8772], ["O", 0.3636, 0.5148, 0.9414], ["O", 0.7528, 0.7759, 0.7712], ["O", 0.6944, 0.5099, 0.7969], ["Zr", 0.1153, 0.6733, 0.7452], ["O", 0.921, 0.9639, 0.6745], ["O", 0.1354, 0.3419, 0.839], ["Zr", 0.763, 0.5874, 0.7379], ["O", 0.2629, 0.8059, 0.7494], ["O", 0.7748, 0.0749, 0.8924], ["O", 0.0459, 0.2142, 0.677], ["O", 0.8021, 0.7253, 0.6896], ["Zr", 0.8941, 0.8483, 0.7352], ["O", 0.5722, 0.2101, 0.6976], ["Si", 0.0628, 0.3106, 0.7937], ["O", 0.7822, 0.5483, 0.5822], ["O", 0.4097, 0.5001, 0.6789], ["Zr", 0.0058, 0.7253, 0.8575], ["O", 0.7436, 0.4593, 0.9071], ["Zr", 0.5317, 0.6487, 0.6695], ["Zr", 0.266, 0.5298, 0.6314], ["Zr", 0.8004, 0.4149, 0.8397], ["O", 0.0541, 0.1126, 0.8731], ["O", 0.4617, 0.221, 0.5646], ["O", 0.9728, 0.7714, 0.6009], ["Zr", 0.1133, 0.266, 0.8997], ["O", 0.4498, 0.4021, 0.507], ["O", 0.5623, 0.6367, 0.8714], ["Zr", 0.3376, 0.9209, 0.7051], ["O", 0.6214, 0.5836, 0.9754], ["O", 0.6276, 0.1148, 0.5015], ["O", 0.1028, 0.1089, 0.494], ["O", 0.5771, 0.3273, 0.9452], ["Zr", 0.0954, 0.1767, 0.5588], ["O", 0.9865, 0.8518, 0.5073], ["Zr", 0.308, 0.4349, 0.7301], ["O", 0.3365, 0.4241, 0.5845], ["Zr", 0.0499, 0.7034, 0.5348], ["O", 0.1804, 0.6827, 0.9733], ["O", 0.0166, 0.8447, 0.7897], ["O", 0.8661, 0.945, 0.9591], ["O", 0.0996, 0.4415, 0.9395], ["O", 0.2569, 0.973, 0.9406], ["O", 0.6645, 0.1538, 0.7803], ["Zr", 0.478, 0.2064, 0.7598], ["O", 0.4103, 0.966, 0.5278], ["Si", 0.7671, 0.0955, 0.7474], ["O", 0.1412, 0.6663, 0.8133], ["O", 0.9536, 0.5301, 0.524], ["Zr", 0.3402, 0.0608, 0.8744], ["O", 0.4778, 0.3855, 0.7632], ["O", 0.0788, 0.1683, 0.7816], ["O", 0.5587, 0.0253, 0.6], ["Zr", 0.0375, 0.0243, 0.8173], ["O", 0.0368, 0.3345, 0.5678], ["O", 0.8734, 0.0223, 0.7732], ["Zr", 0.8613, 0.3855, 0.5683], ["O", 0.2826, 0.2039, 0.9036], ["O", 0.6968, 0.9787, 0.7223], ["O", 0.319, 0.2391, 0.7269], ["Zr", 0.3254, 0.7651, 0.5692], ["Zr", 0.2843, 0.7981, 0.9347], ["O", 0.1819, 0.002, 0.6866], ["O", 0.2638, 0.9081, 0.607], ["Zr", 0.384, 0.0547, 0.5854], ["Zr", 0.0084, 0.4009, 0.6865], ["O", 0.4628, 0.7554, 0.8073], ["O", 0.6802, 0.1432, 0.9761], ["O", 0.645, 0.6994, 0.62], ["O", 0.4475, 0.1468, 0.824], ["O", 0.219, 0.7871, 0.5158], ["Zr", 0.9018, 0.1317, 0.6438], ["O", 0.6693, 0.3325, 0.6053], ["O", 0.0925, 0.1797, 0.9693], ["O", 0.9197, 0.3379, 0.8013], ["O", 0.8463, 0.4289, 0.7171], ["O", 0.4718, 0.6988, 0.5442], ["Zr", 0.0709, 0.8967, 0.6416], ["Zr", 0.9278, 0.5008, 0.9268], ["O", 0.6639, 0.5111, 0.6803], ["O", 0.3771, 0.6827, 0.6317], ["O", 0.9203, 0.3221, 0.8973], ["O", 0.9773, 0.5384, 0.6439], ["O", 0.6934, 0.2708, 0.8609], ["O", 0.6363, 0.5882, 0.4854], ["Zr", 0.6216, 0.0977, 0.8484], ["Zr", 0.2759, 0.7948, 0.8195], ["O", 0.2388, 0.168, 0.6025], ["O", 0.2053, 0.3709, 0.6645], ["O", 0.8573, 0.1736, 0.5749]]}, "definitions": "The barrier for holes is the channel's valence edge less the insulator's, and that for electrons is the insulator's conduction edge less the channel's. By our own rule, the glass's valence edge passes over one filled level for every 20 anions, which in oxides usually puts it 0.2 to 0.7 eV under the highest, and with nitrogen can put it further. Its conduction edge passes over up to as many empty levels that are spread over fewer than ten atoms.", "run_times": ["r²SCAN and HSE06 on the channel's crystal in our DFT code (8 atoms): 49 s on 16 vCPUs (AMD EPYC).", "melt, quench and vibrations of the glass with PET-MAD, 6 runs (99 atoms): 1,009 to 1,249 s each on 4 vCPUs (Intel Xeon).", "r²SCAN relaxation of the glass in our DFT code, 6 runs (99 atoms): 98 to 351 s each on 16 vCPUs (AMD EPYC, Intel Xeon).", "levels of the glass in our DFT code, once with HSE06 and twice with dielectric-dependent PBE0, 6 runs (99 atoms): 183 to 368 s each on 16 vCPUs (AMD EPYC).", "melt and quench of the insulator on the channel with PET-MAD, 10 runs (220 atoms): 783 to 2,062 s each on 16 vCPUs (AMD EPYC, Intel Xeon).", "r²SCAN relaxation of the stack in our DFT code, 10 runs (220 atoms): 161 to 301 s each on 16 vCPUs (AMD EPYC)."]}